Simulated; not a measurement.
{"formula": "HgIn2Te4", "space_group": "I-4", "property": "the gap in a hybrid whose share of exact exchange follows the crystal's screening", "method": {"name": "a dielectric-dependent hybrid, starting from the crystal as relaxed in r²SCAN+rVV10", "program": "dft", "run_in": "DD-r²SCANH with spin–orbit coupling", "in_general": "DD-r²SCANH is r²SCAN with a share 1/ε∞ of exact exchange at every range. Elements beyond Ni bring spin–orbit coupling, except beside some lanthanides. Zero-point motion, narrowing wide gaps by up to 1 eV, is omitted. Allowing for both, over 39 solids (Riemelmoser et al., 2026, Nat. Commun. 17, 8323) its mean error was 0.1 eV for gaps under 4.5 eV and 0.4 above. HSE06 rivals it only below 2 eV. The DFT code gives the permittivity and the levels, and our own scripts find the band edges among them.", "caveats": ["This hybrid has no fitted number, but its authors chose r²SCAN as its base by agreement with measured band gaps, and this crystal may have been among those compared.", "Two orderings of Hg and In have been reported. This is the one in I-4, and the one in I-42m is calculated apart."]}, "structure": {"cell": {"a": 6.284, "c": 12.457}, "sites": [["Hg", "2a", 0, 0, 0], ["In", "2b", 0, 0, 0.5], ["In", "2c", 0, 0.5, 0.25], ["Te", "8g", 0.2221, 0.2732, 0.6383]], "relaxed_in": "r²SCAN+rVV10", "starting_structure": "a measured one from the Crystallography Open Database"}, "values": {"band_gap_by_DD-r²SCANH_in_eV": 1.15, "excess_of_the_least_direct_gap_over_the_band_gap_by_DD-r²SCANH_in_eV": 0, "electronic_permittivity_by_r²SCAN": 9.71}, "notes_on_the_results": {"notes": ["The DFT code calculated the crystal as relaxed in r²SCAN+rVV10, with no atom moved, in the dielectric-dependent hybrid DD-r²SCANH, which here is r²SCAN with 10.3% exact exchange at every range.", "That share is the inverse of the electronic permittivity, which by perturbation theory in r²SCAN is 9.71, the mean of the principal values 9.59, 9.78 and 9.78.", "Band gap in DD-r²SCANH, with spin–orbit coupling: 1.15 eV, direct, at Γ. Without the coupling the band gap is 1.44 eV. The change that the coupling makes was found on a coarser k-mesh."]}, "run_times": {"this_calculation": ["r²SCAN DFPT permittivity and Born charges with their ground state (7 atoms, 5×5×5 k-mesh, 9×9×9 k-mesh for the density and further k-points of its own for the field's response): 79 s on 16 vCPUs (AMD EPYC).", "r²SCAN-based global hybrid single point, 2 runs (7 atoms): 24 s (32 k-points) and 55 s (75 k-points) on 16 vCPUs (AMD EPYC).", "r²SCAN-based global hybrid single point with band energies (7 atoms, 75 k-points, bands at 2 k-points): 62 s on 16 vCPUs (AMD EPYC).", "r²SCAN+SOC single point with band energies (7 atoms, 4×4×4 k-mesh, with a search for the band edges over many further k-points): 8 s on 16 vCPUs (AMD EPYC).", "r²SCAN-based global hybrid+SOC single point (7 atoms, 32 k-points): 2.6 min on 16 vCPUs (AMD EPYC).", "Together these used 1.7 vCPU-hours."]}}